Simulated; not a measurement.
{"formula": "Ba3Ga4O9", "space_group": "P-1", "property": "infrared spectrum", "method": {"name": "r²SCAN, from the harmonic vibrations at Γ and the Born charges", "program": "dft", "known_error": "In our tests of r²SCAN on 200 measured infrared and Raman lines of 41 crystals, half of the frequencies were within 1.6% and nine in ten within 7%, soft ones worst, but no intensity was compared with a measurement."}, "notes": ["By symmetry, the optical modes are 48Ag, seen in Raman spectra alone; and 45Au, seen in infrared spectra alone.", "Only a few kinds of bond are examined in naming a mode's motion, so it may also stretch others.", "The lines are at their harmonic, transverse frequencies. Stability away from Γ wasn't calculated. Intensities are areas, averaged over directions and for a mole of the formula as it's written. A relative one has the largest as 100, and is null where symmetry forbids the line. Only the main shares of the kinetic energy are given.", "The remaining notes are on the crystal's structure and ground state.", "The gap in r²SCAN is typically 20 to 30% too narrow, by our tests."], "caution": "Some of these results are doubtful; see the notes after them.", "values": {"infrared_active_lines": 45, "strongest_line_cm-1": 624, "its_intensity_km_per_mol": 825, "total_intensity_km_per_mol": 8665, "highest_polar_longitudinal_frequency_cm-1": 760, "lines": [{"frequency_cm-1": 45, "symmetry": "Ag", "relative_intensity": null, "raman_active": true, "kinetic_energy": "Ba 56%, O 22%, Ga 22%"}, {"frequency_cm-1": 58, "symmetry": "Au", "relative_intensity": 4, "raman_active": false, "kinetic_energy": "Ba 60%, O 30%"}, {"frequency_cm-1": 59, "symmetry": "Ag", "relative_intensity": null, "raman_active": true, "kinetic_energy": "Ba 73%"}, {"frequency_cm-1": 62, "symmetry": "Ag", "relative_intensity": null, "raman_active": true, "kinetic_energy": "Ba 77%"}, {"frequency_cm-1": 68, "symmetry": "Au", "relative_intensity": 2, "raman_active": false, "kinetic_energy": "Ba 64%, O 19%, Ga 17%"}, {"frequency_cm-1": 72, "symmetry": "Au", "relative_intensity": 4, "raman_active": false, "kinetic_energy": "Ba 69%, Ga 16%, O 16%"}, {"frequency_cm-1": 73, "symmetry": "Ag", "relative_intensity": null, "raman_active": true, "kinetic_energy": "Ba 61%, O 23%, Ga 16%"}, {"frequency_cm-1": 78, "symmetry": "Ag", "relative_intensity": null, "raman_active": true, "kinetic_energy": "Ba 86%"}, {"frequency_cm-1": 82, "symmetry": "Ag", "relative_intensity": null, "raman_active": true, "kinetic_energy": "Ba 42%, Ga 32%, O 26%"}, {"frequency_cm-1": 85, "symmetry": "Au", "relative_intensity": 3, "raman_active": false, "kinetic_energy": "Ba 82%"}, {"frequency_cm-1": 89, "symmetry": "Au", "relative_intensity": 3, "raman_active": false, "kinetic_energy": "Ba 75%"}, {"frequency_cm-1": 89, "symmetry": "Ag", "relative_intensity": null, "raman_active": true, "kinetic_energy": "Ba 77%"}, {"frequency_cm-1": 99, "symmetry": "Ag", "relative_intensity": null, "raman_active": true, "kinetic_energy": "Ba 63%, Ga 21%, O 16%"}, {"frequency_cm-1": 102, "symmetry": "Ag", "relative_intensity": null, "raman_active": true, "kinetic_energy": "Ba 87%"}, {"frequency_cm-1": 102, "symmetry": "Au", "relative_intensity": 7, "raman_active": false, "kinetic_energy": "Ba 59%, Ga 30%"}, {"frequency_cm-1": 104, "symmetry": "Au", "relative_intensity": 4, "raman_active": false, "kinetic_energy": "Ba 71%, Ga 17%"}, {"frequency_cm-1": 106, "symmetry": "Ag", "relative_intensity": null, "raman_active": true, "kinetic_energy": "Ba 54%, Ga 28%, O 18%"}, {"frequency_cm-1": 111, "symmetry": "Ag", "relative_intensity": null, "raman_active": true, "kinetic_energy": "Ba 45%, Ga 40%, O 15%"}, {"frequency_cm-1": 114, "symmetry": "Au", "relative_intensity": 3, "raman_active": false, "kinetic_energy": "Ba 49%, Ga 36%, O 15%"}, {"frequency_cm-1": 117, "symmetry": "Ag", "relative_intensity": null, "raman_active": true, "kinetic_energy": "Ga 45%, Ba 33%, O 23%"}, {"frequency_cm-1": 120, "symmetry": "Au", "relative_intensity": 16, "raman_active": false, "kinetic_energy": "Ba 61%, O 20%, Ga 19%"}, {"frequency_cm-1": 133, "symmetry": "Ag", "relative_intensity": null, "raman_active": true, "kinetic_energy": "Ga 51%, O 33%, Ba 16%"}, {"frequency_cm-1": 142, "symmetry": "Au", "relative_intensity": 14, "raman_active": false, "kinetic_energy": "Ga 38%, Ba 37%, O 25%"}, {"frequency_cm-1": 144, "symmetry": "Ag", "relative_intensity": null, "raman_active": true, "kinetic_energy": "Ga 70%, O 19%"}, {"frequency_cm-1": 146, "symmetry": "Au", "relative_intensity": 7, "raman_active": false, "kinetic_energy": "Ga 38%, Ba 34%, O 28%"}, {"frequency_cm-1": 156, "symmetry": "Ag", "relative_intensity": null, "raman_active": true, "kinetic_energy": "O 53%, Ga 40%"}, {"frequency_cm-1": 158, "symmetry": "Au", "relative_intensity": 2, "raman_active": false, "kinetic_energy": "Ga 54%, O 35%"}, {"frequency_cm-1": 158, "symmetry": "Ag", "relative_intensity": null, "raman_active": true, "kinetic_energy": "Ga 42%, O 37%, Ba 21%"}, {"frequency_cm-1": 167, "symmetry": "Au", "relative_intensity": 12, "raman_active": false, "kinetic_energy": "Ga 53%, O 30%, Ba 17%"}, {"frequency_cm-1": 172, "symmetry": "Ag", "relative_intensity": null, "raman_active": true, "kinetic_energy": "O 46%, Ga 34%, Ba 20%"}, {"frequency_cm-1": 174, "symmetry": "Au", "relative_intensity": 0, "raman_active": false, "kinetic_energy": "O 53%, Ga 35%"}, {"frequency_cm-1": 179, "symmetry": "Ag", "relative_intensity": null, "raman_active": true, "kinetic_energy": "O 51%, Ga 42%"}, {"frequency_cm-1": 186, "symmetry": "Ag", "relative_intensity": null, "raman_active": true, "kinetic_energy": "Ga 47%, O 37%, Ba 16%"}, {"frequency_cm-1": 188, "symmetry": "Ag", "relative_intensity": null, "raman_active": true, "kinetic_energy": "Ga 51%, O 39%"}, {"frequency_cm-1": 192, "symmetry": "Au", "relative_intensity": 10, "raman_active": false, "kinetic_energy": "O 55%, Ga 34%"}, {"frequency_cm-1": 200, "symmetry": "Au", "relative_intensity": 4, "raman_active": false, "kinetic_energy": "O 50%, Ga 44%"}, {"frequency_cm-1": 202, "symmetry": "Ag", "relative_intensity": null, "raman_active": true, "kinetic_energy": "Ga 48%, O 45%"}, {"frequency_cm-1": 204, "symmetry": "Au", "relative_intensity": 10, "raman_active": false, "kinetic_energy": "Ga 58%, O 38%"}, {"frequency_cm-1": 214, "symmetry": "Au", "relative_intensity": 2, "raman_active": false, "kinetic_energy": "O 46%, Ga 45%"}, {"frequency_cm-1": 219, "symmetry": "Au", "relative_intensity": 6, "raman_active": false, "kinetic_energy": "Ga 48%, O 48%"}, {"frequency_cm-1": 223, "symmetry": "Ag", "relative_intensity": null, "raman_active": true, "kinetic_energy": "O 67%, Ga 30%"}, {"frequency_cm-1": 233, "symmetry": "Au", "relative_intensity": 7, "raman_active": false, "kinetic_energy": "O 76%, Ga 20%"}, {"frequency_cm-1": 233, "symmetry": "Ag", "relative_intensity": null, "raman_active": true, "kinetic_energy": "O 46%, Ga 45%"}, {"frequency_cm-1": 242, "symmetry": "Ag", "relative_intensity": null, "raman_active": true, "kinetic_energy": "O 70%, Ga 26%"}, {"frequency_cm-1": 249, "symmetry": "Au", "relative_intensity": 11, "raman_active": false, "kinetic_energy": "O 65%, Ga 33%"}, {"frequency_cm-1": 261, "symmetry": "Au", "relative_intensity": 33, "raman_active": false, "kinetic_energy": "O 56%, Ga 43%"}, {"frequency_cm-1": 261, "symmetry": "Ag", "relative_intensity": null, "raman_active": true, "kinetic_energy": "O 68%, Ga 27%"}, {"frequency_cm-1": 264, "symmetry": "Au", "relative_intensity": 10, "raman_active": false, "kinetic_energy": "O 66%, Ga 32%"}, {"frequency_cm-1": 269, "symmetry": "Ag", "relative_intensity": null, "raman_active": true, "kinetic_energy": "O 77%, Ga 21%"}, {"frequency_cm-1": 270, "symmetry": "Au", "relative_intensity": 26, "raman_active": false, "kinetic_energy": "O 79%, Ga 19%"}, {"frequency_cm-1": 277, "symmetry": "Ag", "relative_intensity": null, "raman_active": true, "kinetic_energy": "O 67%, Ga 32%"}, {"frequency_cm-1": 286, "symmetry": "Au", "relative_intensity": 70, "raman_active": false, "kinetic_energy": "O 71%, Ga 28%"}, {"frequency_cm-1": 291, "symmetry": "Au", "relative_intensity": 42, "raman_active": false, "kinetic_energy": "O 63%, Ga 36%"}, {"frequency_cm-1": 294, "symmetry": "Ag", "relative_intensity": null, "raman_active": true, "kinetic_energy": "O 75%, Ga 24%"}, {"frequency_cm-1": 306, "symmetry": "Ag", "relative_intensity": null, "raman_active": true, "kinetic_energy": "O 80%, Ga 19%"}, {"frequency_cm-1": 320, "symmetry": "Au", "relative_intensity": 0, "raman_active": false, "kinetic_energy": "O 74%, Ga 24%"}, {"frequency_cm-1": 324, "symmetry": "Ag", "relative_intensity": null, "raman_active": true, "kinetic_energy": "O 60%, Ga 39%"}, {"frequency_cm-1": 333, "symmetry": "Au", "relative_intensity": 62, "raman_active": false, "kinetic_energy": "O 83%, Ga 16%"}, {"frequency_cm-1": 363, "symmetry": "Ag", "relative_intensity": null, "raman_active": true, "kinetic_energy": "O 90%"}, {"frequency_cm-1": 368, "symmetry": "Au", "relative_intensity": 29, "raman_active": false, "kinetic_energy": "O 91%"}, {"frequency_cm-1": 379, "symmetry": "Ag", "relative_intensity": null, "raman_active": true, "kinetic_energy": "O 82%, Ga 16%"}, {"frequency_cm-1": 441, "symmetry": "Ag", "relative_intensity": null, "raman_active": true, "kinetic_energy": "O 81%, Ga 18%"}, {"frequency_cm-1": 441, "symmetry": "Au", "relative_intensity": 19, "raman_active": false, "kinetic_energy": "O 79%, Ga 21%", "motion": "stretches Ga–O"}, {"frequency_cm-1": 449, "symmetry": "Au", "relative_intensity": 32, "raman_active": false, "kinetic_energy": "O 81%, Ga 19%", "motion": "stretches Ga–O"}, {"frequency_cm-1": 455, "symmetry": "Ag", "relative_intensity": null, "raman_active": true, "kinetic_energy": "O 80%, Ga 20%", "motion": "stretches Ga–O"}, {"frequency_cm-1": 472, "symmetry": "Au", "relative_intensity": 78, "raman_active": false, "kinetic_energy": "O 77%, Ga 23%", "motion": "stretches Ga–O"}, {"frequency_cm-1": 473, "symmetry": "Ag", "relative_intensity": null, "raman_active": true, "kinetic_energy": "O 74%, Ga 26%", "motion": "stretches Ga–O"}, {"frequency_cm-1": 481, "symmetry": "Au", "relative_intensity": 33, "raman_active": false, "kinetic_energy": "O 78%, Ga 22%", "motion": "stretches Ga–O"}, {"frequency_cm-1": 488, "symmetry": "Ag", "relative_intensity": null, "raman_active": true, "kinetic_energy": "O 80%, Ga 20%", "motion": "stretches Ga–O"}, {"frequency_cm-1": 498, "symmetry": "Au", "relative_intensity": 43, "raman_active": false, "kinetic_energy": "O 84%, Ga 16%", "motion": "stretches Ga–O"}, {"frequency_cm-1": 501, "symmetry": "Au", "relative_intensity": 34, "raman_active": false, "kinetic_energy": "O 79%, Ga 21%", "motion": "stretches Ga–O"}, {"frequency_cm-1": 509, "symmetry": "Ag", "relative_intensity": null, "raman_active": true, "kinetic_energy": "O 74%, Ga 26%", "motion": "stretches Ga–O"}, {"frequency_cm-1": 520, "symmetry": "Ag", "relative_intensity": null, "raman_active": true, "kinetic_energy": "O 85%", "motion": "stretches Ga–O"}, {"frequency_cm-1": 537, "symmetry": "Ag", "relative_intensity": null, "raman_active": true, "kinetic_energy": "O 85%", "motion": "stretches Ga–O"}, {"frequency_cm-1": 539, "symmetry": "Au", "relative_intensity": 53, "raman_active": false, "kinetic_energy": "O 86%", "motion": "stretches Ga–O"}, {"frequency_cm-1": 577, "symmetry": "Ag", "relative_intensity": null, "raman_active": true, "kinetic_energy": "O 90%", "motion": "stretches Ga–O"}, {"frequency_cm-1": 577, "symmetry": "Au", "relative_intensity": 38, "raman_active": false, "kinetic_energy": "O 89%", "motion": "stretches Ga–O"}, {"frequency_cm-1": 624, "symmetry": "Au", "relative_intensity": 100, "raman_active": false, "kinetic_energy": "O 87%", "motion": "stretches Ga–O"}, {"frequency_cm-1": 624, "symmetry": "Ag", "relative_intensity": null, "raman_active": true, "kinetic_energy": "O 87%", "motion": "stretches Ga–O"}, {"frequency_cm-1": 626, "symmetry": "Ag", "relative_intensity": null, "raman_active": true, "kinetic_energy": "O 86%", "motion": "stretches Ga–O"}, {"frequency_cm-1": 631, "symmetry": "Au", "relative_intensity": 31, "raman_active": false, "kinetic_energy": "O 86%", "motion": "stretches Ga–O"}, {"frequency_cm-1": 650, "symmetry": "Au", "relative_intensity": 45, "raman_active": false, "kinetic_energy": "O 84%, Ga 16%", "motion": "stretches Ga–O"}, {"frequency_cm-1": 653, "symmetry": "Ag", "relative_intensity": null, "raman_active": true, "kinetic_energy": "O 87%", "motion": "stretches Ga–O"}, {"frequency_cm-1": 659, "symmetry": "Ag", "relative_intensity": null, "raman_active": true, "kinetic_energy": "O 89%", "motion": "stretches Ga–O"}, {"frequency_cm-1": 660, "symmetry": "Au", "relative_intensity": 94, "raman_active": false, "kinetic_energy": "O 88%", "motion": "stretches Ga–O"}, {"frequency_cm-1": 664, "symmetry": "Ag", "relative_intensity": null, "raman_active": true, "kinetic_energy": "O 90%", "motion": "stretches Ga–O"}, {"frequency_cm-1": 707, "symmetry": "Ag", "relative_intensity": null, "raman_active": true, "kinetic_energy": "O 92%", "motion": "stretches Ga–O"}, {"frequency_cm-1": 708, "symmetry": "Au", "relative_intensity": 14, "raman_active": false, "kinetic_energy": "O 94%", "motion": "stretches Ga–O"}, {"frequency_cm-1": 715, "symmetry": "Au", "relative_intensity": 18, "raman_active": false, "kinetic_energy": "O 93%", "motion": "stretches Ga–O"}, {"frequency_cm-1": 743, "symmetry": "Au", "relative_intensity": 8, "raman_active": false, "kinetic_energy": "O 93%", "motion": "stretches Ga–O"}, {"frequency_cm-1": 746, "symmetry": "Ag", "relative_intensity": null, "raman_active": true, "kinetic_energy": "O 95%", "motion": "stretches Ga–O"}, {"frequency_cm-1": 752, "symmetry": "Ag", "relative_intensity": null, "raman_active": true, "kinetic_energy": "O 96%", "motion": "stretches Ga–O"}, {"frequency_cm-1": 753, "symmetry": "Au", "relative_intensity": 7, "raman_active": false, "kinetic_energy": "O 94%", "motion": "stretches Ga–O"}]}, "structure": {"cell": {"a": 7.036, "b": 8.292, "c": 9.959, "alpha": 85.29, "beta": 73.96, "gamma": 73.74}, "sites": [["Ba", "2i", 0.053, 0.0558, 0.1884], ["Ba", "2i", 0.1789, 0.5629, 0.1584], ["Ba", "2i", 0.2962, 0.2181, 0.4654], ["Ga", "2i", 0.2592, 0.7321, 0.433], ["Ga", "2i", 0.3325, 0.5581, 0.7288], ["Ga", "2i", 0.407, 0.1803, 0.8032], ["Ga", "2i", 0.4356, 0.8171, 0.9127], ["O", "2i", 0.0348, 0.7996, 0.3651], ["O", "2i", 0.1925, 0.7173, 0.6246], ["O", "2i", 0.2211, 0.3786, 0.7754], ["O", "2i", 0.2638, 0.0286, 0.8887], ["O", "2i", 0.2846, 0.6718, 0.8927], ["O", "2i", 0.3048, 0.235, 0.1973], ["O", "2i", 0.3912, 0.5146, 0.361], ["O", "2i", 0.4122, 0.7927, 0.1027], ["O", "2i", 0.428, 0.8799, 0.3788]], "relaxed_in": "r²SCAN", "starting_structure": "a calculated one from the Materials Project"}, "ground_state": {"method": "r²SCAN", "program": "dft", "energy_above_hull_meV_per_atom": 0, "magnetic_order": "none"}, "notes_on_the_results": {"notes": ["The second strongest line, at 660 cm⁻¹, is 94% as strong as the strongest, so a small error could make them change places.", "The Born charges, as means over directions and each element's atoms, are 2.63 for Ba, 2.60 for Ga and −2.03 for O. A line's dipole needn't follow from the mean Born charges, since their principal values run from −2.69 to −1.30 for O."]}, "run_times": {"this_property": ["r²SCAN DFPT Γ-point phonons, permittivity and Born charges with their ground state (32 atoms, 18 k-points, further k-points of its own for the field's response): 2.7 min on 16 vCPUs (AMD EPYC)."]}}